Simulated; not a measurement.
{"conductor": "NiAl (CsCl type)", "fault": "a fault with a vector of about [0.44 -0.38 0.5], which began as the Ni-rich antiphase boundary on (2 1 0), with the vector 1/2[1 -1 1]", "series": ["Planar faults in NiAl (CsCl type)", "The transition-metal-rich antiphase boundary on (2 1 0), with the vector 1/2[1 -1 1], in CsCl type conductors"], "method_of_the_energies": "Plane-wave PAW DFT in our DFT code, at 0 K, without vibrations or spin–orbit coupling. The periodic cell has 58 atoms, and two faults about 18 Å apart, which an inversion makes alike. r²SCAN relaxed its atoms (to 0.015 eV/Å, on a coarser mesh, and without the program's test for saddles) and its third vector. The energies are single points on a mesh of 668 k-points in the whole zone, in 2 layers along the normal, with a Gaussian smearing of 0.15 eV extrapolated to none, and with the search for lower electronic states on. Those in PBEsol and RPBE are on r²SCAN's structures, scaled evenly to each method's own bulk volume. The plane waves fade out smoothly around 480 eV in r²SCAN, 450 eV in PBEsol and 450 eV in RPBE. The fault's energy is the excess over the perfect crystal, on the same k-points in the plane, so that much of their error cancels. This fault is off the crystal's composition, so its energy depends on the chemical potential of Al. It's given at that of elemental Al, the highest possible, at which the compound needn't be stable. It falls by 0.88 J/m² for each eV by which that potential is lower.", "method_of_the_resistance": "Landauer transmission at zero bias between two semi-infinite perfect crystals, from plane-wave PAW DFT in our DFT code, in r²SCAN, PBEsol and LAK (the meta-GGA of Lebeda, Aschebrock and Kümmel), all on one structure. The junction's potential comes from a slab of 76 atoms, with about 15 Å or more of each crystal, k-points that span 38 Å or more, a Gaussian smearing of 0.1 eV and no search for lower electronic states. The program then solved that slab again with Fermi–Dirac occupations at 300 K, on k-points that it chose for an error of 2% in the resistance (312 inequivalent ones in r²SCAN, where the table of runs counts the first run's). Each crystal's potential comes from a bulk run of its own. The plane waves fade out smoothly around 480 eV in r²SCAN, 360 eV in PBEsol and 570 eV in LAK. The conductance per area, G, is averaged over the electrons' energies at 300 K, with the atoms at rest, and is summed over 984 inequivalent k-points in r²SCAN, which the program refined. With G₁ and G₂ the perfect crystals' ballistic conductances, the specific resistance is 1/G − (1/G₁ + 1/G₂)/2, a formula that takes the arriving electrons' directions to be randomised. 1 fΩ m² is 10⁻¹⁵ Ω m². The junction is one fault of the periodic cell, cut midway to the next on each side, and not relaxed again.", "structure_found_by": "The crystal above a plane was moved by the vector, which has a part along the normal, so that atomic layers are missing or doubled there. The plane's place was chosen to leave it Ni-rich. r²SCAN relaxed that from a shaken start, in its smallest repeat. So it's the sharp fault, with no search for a wider or rebuilt one.", "tests": "For four faults in Cu, Ru and NiAl, a cell about 1.5 times as long, on finer meshes, changed the energy by under 1% and the resistance by under 3%. On 15 ordered grain boundaries in 11 conductors, 25 Å of each crystal in the slab changed the resistance by at most 0.5%. As a second code, SIESTA with TBtrans repeated 21 of our smaller general boundaries and faults in PBEsol, on the same structures and by the same formula. Of those, 9 had guests, and all were drawn at random. Our DFT code's whole resistance differed from SIESTA's by a median 0.9%, and by at most 19%.", "lab_check": "We found no usable measurement of the resistance of a boundary or fault in such a compound. On elemental metals' clean boundaries this method missed its lab check, as in earlier studies, since real polycrystals resisted up to several times as much. These energies haven't been compared with measurements.", "geometry": {"r²SCAN_lattice_constants_A": [2.864, 2.864, 2.864], "further_slide_as_it_relaxed_A": 0.4, "Al_atoms_beyond_the_formula's_per_nm2": -5.5}, "doubts": ["Some of these results are doubtful; see the notes after them."], "energy_at_the_chemical_potential_of_elemental_Al_J_m2": {"r²SCAN": 1.638, "PBEsol": 1.555, "RPBE": 1.398}, "resistance": {"r²SCAN": {"specific_resistance_fOhm_m2": 0.359, "conductance_per_fOhm_m2": 0.7446, "perfect_crystal's_ballistic_conductance_per_fOhm_m2": 1.02, "percent_of_channels_reflected": 26.8, "program's_estimate_of_the_k_sum's_error_in_the_conductance_percent": 0.9}, "PBEsol": {"specific_resistance_fOhm_m2": 0.339, "conductance_per_fOhm_m2": 0.7581, "perfect_crystal's_ballistic_conductance_per_fOhm_m2": 1.02, "percent_of_channels_reflected": 25.7, "program's_estimate_of_the_k_sum's_error_in_the_conductance_percent": 0.9}, "LAK": {"specific_resistance_fOhm_m2": 0.398, "conductance_per_fOhm_m2": 0.722, "perfect_crystal's_ballistic_conductance_per_fOhm_m2": 1.01, "percent_of_channels_reflected": 28.7, "program's_estimate_of_the_k_sum's_error_in_the_conductance_percent": 1.0}}, "its_range_across_methods_as_percent_of_their_mean": 16.2, "resistivity_that_one_such_fault_across_a_line_every_10_nm_would_add_uOhm_cm": {"r²SCAN": 3.59, "PBEsol": 3.39, "LAK": 3.98}, "copper_by_the_same_methods": {"of": "the mean of six asymmetric high-angle grain boundaries", "specific_resistance_fOhm_m2": {"r²SCAN": 0.185, "PBEsol": 0.184, "LAK": 0.19}, "this_one's_over_that": {"r²SCAN": 1.9, "PBEsol": 1.8, "LAK": 2.1}}, "the_fault": {"about": "In r²SCAN, against the perfect crystal with as many atoms, so that the excess volume and the changes in pairs include the change of composition. An atom is disturbed if its dozen or so nearest neighbours lie, as a root mean square, over 0.25 Å from their places on either side, where one of the wrong element counts as missing.", "repeat's_area_A2": 18.3, "excess_volume_A3_per_A2": -0.08, "disturbed_atoms_per_nm2": 43.6, "thickness_of_their_layer_A": 4.2, "change_in_pairs_within_2.67_A_per_nm2": {"Al–Al": 0.0, "Al–Ni": -32.7, "Ni–Ni": 32.7}, "shortest_distances_A": {"Al–Al": {"here": 2.68, "in_the_bulk": 2.86}, "Al–Ni": {"here": 2.38, "in_the_bulk": 2.48}, "Ni–Ni": {"here": 2.48, "in_the_bulk": 2.86}}, "roomiest_hole's_distance_to_its_atoms_A": {"here": 1.65, "in_the_bulk": 1.6}}, "structure": {"repeat_in_the_plane_A": [[2.8638, 0.0, 0.0], [0.0, 6.4036, 0.0]], "lower_crystal": {"fills_the_heights_below_A": -0.32, "vectors_A": [[-2.8638, 0.0, 0.0], [0.0, -6.4036, 0.0], [0.0, 2.5614, 1.2807]], "atoms_A": [["Ni", 0.0, 0.0, 0.0], ["Al", -1.432, 0.64, 1.921]]}, "atoms_between_A": [["Ni", 0.0, 0.0, 0.0], ["Al", 1.432, 4.479, 0.634], ["Ni", 0.0, 2.563, 1.293], ["Al", 1.431, 0.638, 1.919], ["Ni", -0.001, 5.111, 2.554], ["Al", 1.431, 3.205, 3.216], ["Ni", -0.001, 1.277, 3.842], ["Al", 1.431, 5.757, 4.462], ["Ni", -0.002, 3.871, 5.164], ["Al", 1.43, 1.941, 5.744], ["Ni", -0.002, -0.008, 6.343], ["Al", 1.43, 4.482, 7.138], ["Ni", -0.002, 2.538, 7.638], ["Al", 1.43, 0.67, 8.216], ["Ni", -0.002, 5.32, 8.941], ["Ni", 1.43, 3.386, 9.546], ["Al", -0.002, 1.633, 10.271], ["Ni", 1.43, 6.167, 10.848], ["Al", -0.002, 4.224, 11.349], ["Ni", 1.43, 2.31, 12.144], ["Al", -0.002, 0.361, 12.743], ["Ni", 1.43, 4.835, 13.324], ["Al", -0.002, 2.949, 14.026], ["Ni", 1.43, 1.024, 14.646], ["Al", -0.002, 5.501, 15.272], ["Ni", 1.43, 3.594, 15.935], ["Al", -0.001, 1.663, 16.571], ["Ni", 1.431, 6.141, 17.195], ["Al", -0.001, 4.225, 17.857], ["Ni", 1.432, 2.3, 18.49]], "upper_crystal": {"fills_the_heights_above_A": 18.811, "vectors_A": [[-2.8638, 0.0, 0.0], [0.0, -6.4036, 0.0], [0.0, 2.5614, 1.2807]], "atoms_A": [["Ni", 1.432, 2.3, 18.49], ["Al", 0.0, 2.94, 20.411]]}}, "notes_on_the_results": {"doubts": ["Its two sides slid by a further 0.4 Å, so its vector is now about [0.44 -0.38 0.5] in the conventional cell's three vectors, and its values aren't those of the ideal antiphase boundary."]}, "run_times": ["r²SCAN relaxation of the bulk, in our DFT code, 2 runs (1 to 2 atoms): 6 to 7 s each on 16 vCPUs (AMD EPYC).", "r²SCAN relaxation of the faulted cell, in our DFT code (58 atoms): 9 s on one H200.", "r²SCAN single points of the grains' perfect crystals, in our DFT code, 2 runs (2 atoms): 10 to 17 s each on one H200.", "r²SCAN single point of the bicrystal, in our DFT code (58 atoms): 39 s on one H200.", "PBEsol relaxation of the bulk, in our DFT code, 2 runs (1 to 2 atoms): 5 to 6 s each on 16 vCPUs (AMD EPYC).", "PBEsol single point of the bicrystal, in our DFT code (58 atoms): 23 s on one H200.", "PBEsol single points of the grains' perfect crystals, in our DFT code (2 atoms): 16 s on one H200.", "RPBE relaxation of the bulk, in our DFT code, 2 runs (1 to 2 atoms): 6 s each on 16 vCPUs (AMD EPYC).", "RPBE single point of the bicrystal, in our DFT code (58 atoms): 28 s on one H200.", "RPBE single points of the grains' perfect crystals, in our DFT code (2 atoms): 19 s on one H200.", "r²SCAN single point of elemental Al, in our DFT code (1 atoms): 7 s on 16 vCPUs (AMD EPYC).", "PBEsol single point of elemental Al, in our DFT code (1 atoms): 6 s on 16 vCPUs (AMD EPYC).", "RPBE single point of elemental Al, in our DFT code (1 atoms): 6 s on 16 vCPUs (AMD EPYC).", "r²SCAN transmission in our DFT code (76 atoms): 74 s on one H200.", "PBEsol transmission in our DFT code (76 atoms): 92 s on one H200.", "LAK transmission in our DFT code (76 atoms): 106 s on one H200."]}